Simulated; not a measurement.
{"formula": "CsScH2As2O8", "space_group": "P-1", "property": "band gap", "method": {"name": "HSE06, without phonons or spin–orbit coupling, but for the values that name the coupling", "program": "dft"}, "notes": ["HSE06's band edges were sought on its k-mesh, at points where the ground state's bands lie at or near their edges, and where its own levels pointed to a narrower gap. So a place that symmetry doesn't fix is usually taken from those bands, and is only rough.", "Coordinates of k are in the reciprocal axes of the conventional cell."], "values": {"band_gap_eV": 6.1, "gap_type": "indirect, but nearly direct", "valence_top_at": "near k = (0.23, −0.07, 0.52)", "conduction_bottom_at": "Γ", "least_direct_gap_eV": 6.13, "least_direct_gap_at": "Γ", "band_gap_with_spin_orbit_eV": 6.1}, "structure": {"cell": {"a": 7.513, "b": 9.413, "c": 10.084, "alpha": 65.41, "beta": 70.81, "gamma": 70.26}, "sites": [["Cs", "1a", 0, 0, 0], ["Cs", "2i", 0.1252, 0.1652, 0.5273], ["Sc", "1h", 0.5, 0.5, 0.5], ["Sc", "2i", 0.2952, 0.278, 0.0557], ["H", "2i", 0.1036, 0.7353, 0.7444], ["H", "2i", 0.2252, 0.5529, 0.2884], ["H", "2i", 0.4235, 0.9554, 0.7724], ["As", "2i", 0.0455, 0.4445, 0.7807], ["As", "2i", 0.4077, 0.649, 0.7845], ["As", "2i", 0.4184, 0.8775, 0.2327], ["O", "2i", 0.0658, 0.3692, 0.2145], ["O", "2i", 0.0957, 0.307, 0.9411], ["O", "2i", 0.1035, 0.63, 0.2616], ["O", "2i", 0.2091, 0.7903, 0.7174], ["O", "2i", 0.2403, 0.4565, 0.6404], ["O", "2i", 0.2429, 0.0485, 0.2071], ["O", "2i", 0.3248, 0.5104, 0.9396], ["O", "2i", 0.3502, 0.7357, 0.3933], ["O", "2i", 0.3856, 0.0743, 0.7506], ["O", "2i", 0.4374, 0.4248, 0.3482], ["O", "2i", 0.4803, 0.8187, 0.0854], ["O", "2i", 0.4886, 0.2359, 0.1885]], "relaxed_in": "r²SCAN", "starting_structure": "a measured one from the Crystallography Open Database"}, "ground_state": {"method": "r²SCAN", "program": "dft", "energy_above_hull_meV_per_atom": 0, "band_gap_eV": 4.89, "magnetic_order": "none"}, "notes_on_the_results": {"notes": ["Spin–orbit coupling doesn't change the gap in r²SCAN on this structure, and so is taken not to change HSE06's."], "on_the_method": {"known_error": "In our tests on 19 crystals other than halides to which it gave over 6 eV, HSE06 missed the measured gap, mostly an edge of absorption, by 0.65 eV on average, and was usually too narrow."}}, "run_times": {"this_property": ["HSE06 single point with band energies (42 atoms, 12 k-points, bands at 8 k-points): 55 s on 16 vCPUs (AMD EPYC).", "r²SCAN+SOC single point with band energies (42 atoms, 3×3×3 k-mesh, with a search for the band edges over many further k-points): 46 s on 16 vCPUs (AMD EPYC).", "Together these used 27 vCPU-minutes.", "Of these, the runs added for a study of the band edges with spin–orbit coupling (methods run: r²SCAN+SOC) used 12 vCPU-minutes.", "A calculation may also rest on runs that weren't added for it."]}}